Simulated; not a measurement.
{"formula": "TiAg", "space_group": "P4/nmm", "property": "a calculation that gave no result", "of": {"calculation": "a core-hole calculation", "settings": {"element": "Ti", "functional": "hse06"}}, "method": {"name": "a core-hole calculation in HSE06, for the crystal as relaxed in r²SCAN", "program": "dft"}, "structure": {"origin_choice": 2, "cell": {"a": 2.898, "c": 8.16}, "sites": [["Ti", "2c", 0.25, 0.25, 0.1158], ["Ag", "2c", 0.25, 0.25, 0.6273]], "relaxed_in": "r²SCAN", "starting_structure": "a calculated one from the Materials Project"}, "ground_state": {"method": "r²SCAN", "program": "dft", "energy_above_hull_meV_per_atom": 0, "magnetic_order": "none"}, "notes_on_the_results": {"notes": ["The DFT code gave no binding energy, since with the hole the supercell's moments or occupations changed by more than it allows for a hole."]}, "run_times": {"this_calculation": ["HSE06 single point (4 atoms, 600 k-points): 44 s on 16 vCPUs (AMD EPYC).", "HSE06 ΔSCF core-level binding energy from a ground state and a spin-polarised core-hole run, with its final state rejected (32 atoms, 75 k-points): 36 min on 32 vCPUs (AMD EPYC).", "Together these used 20 vCPU-hours."]}}